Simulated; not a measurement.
{"formula": "FeIn2PuO8", "space_group": "Cmmm", "property": "magnetic ground state among collinear orders", "method": {"name": "r²SCAN+U (U = 2.5 eV on Fe and 1 eV on Pu)", "program": "dft", "known_error": "On oxides and halides with a U in our tests, it told rightly whether a magnet has a net moment or is an antiferromagnet in 158 of 184, missed measured ordered moments by 0.3 μB on average, and gave an order to 10 of 11 that really have none."}, "notes": ["The moments are spins alone, and a site's is that within a sphere whose radius is about 0.4 of its atom's shortest bond.", "A label such as O1 counts that element's sites, in the structure's order.", "The values with spin–orbit coupling rest on a further run, with no atom moved and the spins started along c. All the others leave it out. A small change in an actinide's spin doesn't show that the coupling matters little.", "The moments on plutonium are the spins alone, without the orbital moment, which opposes the spin and is usually as large or larger. The real moments on plutonium, and their order, may be quite different, or they may vanish.", "In our tests on oxides, the gap in r²SCAN with a U missed measured ones by 0.5 eV on average, and was about as often too wide as too narrow."], "caution": "Some of these results are doubtful; see the notes after them.", "structure": {"cell": {"a": 6.703, "b": 7.013, "c": 6.457}, "sites": [["Fe", "2a", 0, 0, 0], ["In", "4l", 0, 0.5, 0.2381], ["Pu", "2d", 0, 0, 0.5], ["O", "4g", 0.2865, 0, 0], ["O", "4h", 0.3014, 0, 0.5], ["O", "8n", 0, 0.1826, 0.2615]], "relaxed_in": "r²SCAN+U (U = 2.5 eV on Fe and 1 eV on Pu)", "starting_structure": "a calculated one from the Alexandria database"}, "values": {"magnetic_order": "antiferromagnetic", "kind_of_order_is_decided_in_this_method": true, "net_moment_μB_per_formula_unit": 0.0, "site_moments_μB": {"Fe": [3.89, -3.89], "Pu": [1.41, -1.41], "O1": [0.1, -0.1], "O2": [0.06, -0.06]}, "with_spin_orbit": {"sizes_of_spin_moments_μB": {"Fe": 3.89, "Pu": 1.27}}, "without_it_on_the_same_k_points": {"sizes_of_spin_moments_μB": {"Fe": 3.89, "Pu": 1.41}}, "list_of_orders": [{"order": "the ground state's order (spins opposed in none of the Fe–Pu pairs at 3.23 Å, half of the Fe–Fe pairs at 4.85 Å and all at 6.70 Å)", "energy_meV_per_magnetic_atom": -1.7}, {"order": "parallel spins", "energy_meV_per_magnetic_atom": 0}, {"order": "spins opposed in none of the Fe–Pu pairs at 3.23 Å, half of the Fe–Fe pairs at 4.85 Å and none at 6.70 Å", "energy_meV_per_magnetic_atom": 1.6}, {"order": "spins opposed in all of the Fe–Pu pairs at 3.23 Å, half of the Fe–Fe pairs at 4.85 Å and all at 6.70 Å", "energy_meV_per_magnetic_atom": 29}]}, "ground_state": {"method": "r²SCAN+U", "program": "dft", "energy_above_hull_meV_per_atom": 147}, "notes_on_the_results": {"notes": ["By their coarse meshes of k-points, the list's energies can be several meV off.", "Spins are parallel out to 3.23 Å, and opposed in half of the Fe–Fe pairs at 4.85 Å and in half of the Pu–Pu pairs at 4.85 Å. The spins form alternating (110) layers, 4.8 Å apart.", "This is the lowest state found from 11 collinear starts. The list's distances and energies, per Fe or Pu atom, are from rougher runs with fewer k-points, on the structure relaxed from parallel spins. With the full k-points, and relaxed only where that promised a gain, this state lies 1.7 meV per Fe or Pu atom below parallel spins. Relaxing this order promised next to no gain, so its structure is the one to which the parallel start relaxed. The list leaves out further states, from +3.1 up.", "The electrons with a U may settle in several states, and this is the lowest that a search found in this cell."]}}